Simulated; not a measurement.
{"formula": "LuMnO3", "space_group": "P6_3cm", "property": "Bader charges", "method": {"name": "r²SCAN+U (U = 1.7 eV on Mn), with Bader's analysis of the density", "program": "our DFT code", "known_error": "In our tests on over 100 crystals, our DFT code's and VASP's mean charges of an element differed by 0.01 e in the median, and by about 0.3 e at most, in perchlorates, where our DFT code's match a calculation with all the electrons."}, "notes": ["A Bader charge is not an oxidation state: in a salt it's usually smaller, and in an alloy it also counts how the atoms share the space.", "Our own script averages the atoms' charges, and gives any maximum of the density on a bond between two like atoms of a non-metal or metalloid to those atoms.", "The remaining notes are on the crystal's structure and ground state.", "In our tests on oxides, the gap in r²SCAN with a U missed measured ones by 0.5 eV on average, and was about as often too wide as too narrow.", "r²SCAN+U can choose the wrong magnetic order, or give one to a crystal that really has none."], "caution": "The crystal's structure or ground state is in some doubt; see the notes after the results.", "values": {"mean_charges_e": {"Lu": 2.22, "Mn": 1.79, "O": -1.34}, "mean_basin_volumes_Å3": {"Lu": 11.4, "Mn": 9.1, "O": 13.1}}, "structure": {"cell": {"a": 6.03, "c": 11.391}, "sites": [["Lu", "2a", 0, 0, 0], ["Lu", "4b", "1/3", "2/3", 0.0462], ["Mn", "6c", 0.3335, 0, 0.2762], ["O", "2a", 0, 0, 0.3022], ["O", "4b", "1/3", "2/3", 0.2541], ["O", "6c", 0.304, 0, 0.1117], ["O", "6c", 0.3624, 0, 0.4403]], "relaxed_in": "r²SCAN+U (U = 1.7 eV on Mn)", "starting_structure": "a measured one from the Crystallography Open Database"}, "ground_state": {"method": "r²SCAN+U", "program": "our DFT code", "energy_above_hull_meV_per_atom": 0, "magnetic_order": "ferrimagnetic", "kind_of_order_is_decided_in_this_method": false}, "notes_on_the_results": {"notes": ["The remaining notes are on the crystal's structure and ground state.", "The magnetic order is undecided, since the lowest states are too close to rank with confidence.", "The gap depends on the order: in r²SCAN+U and on the same k-points, another state, with opposed spins and no net moment, has a gap that is 0.07 eV wider."]}, "run_times": {"this_property": ["Our DFT code, r²SCAN+U single point with Bader charges (30 atoms, 144 k-points, spin-polarised): 2.7 min on 16 vCPUs (AMD EPYC)."]}}